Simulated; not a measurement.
{"formula": "KTl2Br4", "space_group": "P2/m", "property": "Bader charges", "method": {"name": "r²SCAN+rVV10, with Bader's analysis of the density", "program": "our DFT code", "known_error": "In our tests on over 100 crystals, our DFT code's and VASP's mean charges of an element differed by 0.01 e in the median, and by about 0.3 e at most, in perchlorates, where our DFT code's match a calculation with all the electrons."}, "notes": ["Sites are numbered by element in the order of the structure's list, and are given only where an element's atoms differ by 0.05 e or more.", "A Bader charge is not an oxidation state: in a salt it's usually smaller, and in an alloy it also counts how the atoms share the space.", "Our own script averages the atoms' charges, and gives any maximum of the density on a bond between two like atoms of a non-metal or metalloid to those atoms.", "The values leave out spin–orbit coupling.", "The remaining notes are on the crystal's structure and ground state.", "r²SCAN+rVV10 can choose the wrong magnetic order, or give one to a crystal that really has none."], "caution": "The crystal's structure or ground state is in some doubt; see the notes after the results.", "values": {"mean_charges_e": {"K": 0.84, "Tl": 0.79, "Br": -0.6}, "charges_of_unlike_sites_e": {"Tl1": 0.88, "Tl2": 0.69, "Br1": -0.56, "Br2": -0.64}, "mean_basin_volumes_Å3": {"K": 21.9, "Tl": 29.3, "Br": 41.0}}, "structure": {"cell": {"a": 8.054, "b": 4.409, "c": 8.107, "beta": 107.41}, "sites": [["K", "1a", 0, 0, 0], ["Tl", "1e", 0.5, 0.5, 0], ["Tl", "1g", 0.5, 0, 0.5], ["Br", "2m", 0.2821, 0, 0.7852], ["Br", "2n", 0.2664, 0.5, 0.2243]], "relaxed_in": "r²SCAN+rVV10", "starting_structure": "a calculated one from the Alexandria database"}, "ground_state": {"method": "r²SCAN+rVV10", "program": "our DFT code", "energy_above_hull_meV_per_atom": 104, "magnetic_order": "antiferromagnetic"}, "notes_on_the_results": {"notes": ["The basins leave out 11% of the cell, where the density is under 0.001 electrons per bohr³.", "The remaining notes are on the crystal's structure and ground state.", "In r²SCAN+rVV10, a gap as narrow as this crystal's is often half the real one, or less.", "By the formula's charges, its Tl has a partly filled s shell, so in the real crystal those ions may split into two valences, and have no moments. In our tests the lowest forms of BaBiO₃, SrBiO₃ and BiO₂ had two Bi sites and no moments."]}, "run_times": {"this_property": ["Our DFT code, r²SCAN+rVV10 single point with Bader charges (14 atoms, 162 k-points, spin-polarised): 75 s on 16 vCPUs (Intel Xeon)."]}}